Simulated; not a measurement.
{"formula": "CeRuSi3", "space_group": "I4mm", "property": "a calculation that gave no result", "of": {"calculation": "the spins' linear response", "settings": {"transition": "Néel", "functional": "r2SCAN"}}, "method": {"name": "the spins' linear response, for the crystal as relaxed in r²SCAN", "program": "dft"}, "notes": ["The remaining notes are on the crystal's structure and ground state.", "r²SCAN leaves the 4f electron of trivalent Ce at the Fermi level, which can make an insulator a metal. A partly filled 4f shell has several states in r²SCAN, and a calculation can end in one that is up to 0.1 eV per atom above the lowest.", "r²SCAN can give a metal moments that are too large, or that the real one lacks, and can choose the wrong order."], "caution": "The crystal's structure or ground state is in some doubt; see the notes after the results.", "structure": {"cell": {"a": 4.193, "c": 9.95}, "sites": [["Ce", "2a", 0, 0, 0], ["Ru", "2a", 0, 0, 0.34], ["Si", "2a", 0, 0, 0.5752], ["Si", "4b", 0, 0.5, 0.2328]], "relaxed_in": "r²SCAN", "starting_structure": "a calculated one from the Materials Project"}, "ground_state": {"method": "r²SCAN", "program": "dft", "energy_above_hull_meV_per_atom": 0, "magnetic_order": "antiferromagnetic", "kind_of_order_is_decided_in_this_method": false}, "notes_on_the_results": {"notes": ["The calculation in r²SCAN gave no ordering temperature. The order doesn't hold on the finer mesh, since some of its spins turn over, so there are no values.", "The remaining notes are on the crystal's structure and ground state.", "The magnetic order is undecided, since the lowest states are too close to rank with confidence."]}, "run_times": {"this_calculation": ["r²SCAN single point (20 atoms, 45 k-points, spin-polarised, light settings): 94 s on 4 vCPUs (AMD EPYC).", "r²SCAN single point with exchange couplings (20 atoms, 375 k-points, spin-polarised): 42 min on 32 vCPUs (AMD EPYC).", "Together these used 23 vCPU-hours."]}}